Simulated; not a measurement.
{"subject": "Diffusion of one Bi adatom at an A step (with a square microfacet) of Mg(0001)", "series": ["Adatoms at an A step (with a square microfacet) of Mg(0001), in which the adatom changes", "Bi adatoms at an A step (with a square microfacet) of metals' close-packed faces, in which the substrate's metal changes"], "substrate": "The cell has Mg₁₀₈ and one adatom, in 9.53 × 22.60 Å at 90°, and is 26.3 Å high. It was cut from the hcp crystal (a = 3.177 Å in r²SCAN+rVV10, and r²SCAN+rVV10's c/a of 1.618), with close-packed rows along x, and its lowest 54 atoms are held. The slab is the vicinal (1 0 -1 8) face, whose straight steps have no kinks and lie only four or five rows apart. The clean slab was relaxed in each semilocal method, also from one random shake, which found nothing lower by over 0.02 eV. No other reconstruction was tried, whatever the real face does.", "method": {"r²SCAN+rVV10": "Plane-wave PAW in the DFT code, with a cutoff of 450 eV (the middle of a smooth one), 4 × 2 k-points shifted off Γ, Gaussian smearing of 0.15 eV extrapolated to zero, and a dipole correction. Spin is collinear, with a free moment. Each site and saddle is converged to 0.03 eV/Å on DFT's own forces, and each saddle's DFT curvature along its path is negative or nearly zero, unless a doubt says otherwise. Forces had an SCF tolerance of 1e-6 eV an atom, which is looser than the default. Each energy had the default, and the program's search for lower electronic states.", "PBEsol": "Converged in the same way at its own lattice constant (-0.0%), with a cutoff of 420 eV. Its points began at r²SCAN+rVV10's, and it had no search of its own for other sites or paths.", "RPBE": "Converged in the same way at its own lattice constant (+1.7%), with a cutoff of 420 eV. Its points began at r²SCAN+rVV10's, and it had no search of its own for other sites or paths.", "search": "The learned potential PET-MAD-S v1.6.0, corrected to this case's 41 r²SCAN+rVV10 points, proposed the structures. From 22 unlike places it found 6 sites and traced 5 paths between sites, and 2 exchanges with one surface atom, of which DFT followed the lowest if it came within about 0.6 eV of the hops. Every energy here is DFT's, but which sites a saddle joins, and the stability of each point in other directions, rest on that corrected potential.", "left_out": "The energies have no zero-point or thermal part, and no spin–orbit coupling. The cell is neutral, and the surface has no defects but those named."}, "known_errors": ["Against 5 measured barriers along steps, r²SCAN+rVV10's median error is 35% (0.27 eV), and against 10 measured Ehrlich–Schwoebel barriers it is 0.15 eV (120% of their mean size), with 0.68 eV the worst. PBEsol's are 39% and 136%, and RPBE's 30% and 98%. Always guessing the median measured value would err by 18% and 0.05 eV (44%), so both miss our marks. It was noticed afterwards that one measured descent probably counts from a trap at the step's brink. Counted so, r²SCAN+rVV10's median error falls to 0.10 eV (85%), which still misses. Real steps have kinks, at which descent can be easier. On flat faces, mostly of metals, r²SCAN+rVV10's barriers have a median error of 26% against 87 measurements, which misses our mark of 20%.", "Against 26 measured adsorption energies of metal atoms, nearly all on metals, r²SCAN+rVV10's median error is 26% (0.53 eV; always guessing the measured median gives 15%), and it binds too strongly in 21. That misses our mark of 10%.", "A harder search from other starts, begun on another potential, was made for 7 random cases of this sort (1 slower one had not ended, and may do worse). It changed none of 27 barriers by over 0.03 eV, and 1 more had a value in only one of the searches. Rearranged structures are only met by chance, and it met one over 0.1 eV below the usual search's lowest in none of those cases.", "In 4 random cases at steps, one more layer with a finer k-mesh and more vacuum changed barriers by a mean of 0.02 eV (4% of their mean size) and at most 0.05 eV, and adsorption energies by a mean of 0.01 eV (1% or less of their mean size) and at most 0.01 eV. It changed one case's Ehrlich–Schwoebel barriers by more, from +0.09 to -0.06 eV by a hop, and from -0.07 to -0.16 by exchange. Wider terraces weren't tried. "], "meanings": "An adsorption energy is from the clean slab and the free atom, and is negative where the atom binds. The terrace's hop runs along the step, between the first and second rows behind the edge's own. A barrier for descending counts from the lowest site at the brink, or from the terrace's if the brink has none. An Ehrlich–Schwoebel barrier is the descent's saddle less that of the terrace's hop. In an exchange the adatom takes the place of an atom of the edge, and pushes it out to the step's foot. Exchange on the terrace and along the foot isn't covered, though on some (100) faces it is the terrace's easier move.", "energies_eV": {"barrier for hopping along the step's foot": {"r²SCAN+rVV10": 0.573, "PBEsol": 0.493, "RPBE": 0.472}, "barrier for descending by a hop": {"r²SCAN+rVV10": 0.787, "PBEsol": 0.784, "RPBE": 0.67}, "Ehrlich–Schwoebel barrier, by a hop": {"r²SCAN+rVV10": 0.434, "PBEsol": 0.469, "RPBE": 0.357}, "barrier for descending by exchange": {"r²SCAN+rVV10": 0.255, "PBEsol": 0.196, "RPBE": 0.273}, "Ehrlich–Schwoebel barrier, by exchange": {"r²SCAN+rVV10": -0.098, "PBEsol": -0.119, "RPBE": -0.04}, "energy at the step's foot, from the terrace": {"r²SCAN+rVV10": -0.823, "PBEsol": -0.758, "RPBE": -0.653}, "adsorption energy at the step's foot": {"r²SCAN+rVV10": -3.656, "PBEsol": -3.911, "RPBE": -3.131}}, "agreement_between_methods": ["The barrier for hopping along the step's foot spans 0.101 eV among these 3 methods, or 20% of their mean size.", "The adsorption energy at the step's foot spans 0.780 eV among these 3 methods, or 22% of their mean size.", "Of descent by a hop and descent by exchange, descent by exchange is lower in r²SCAN+rVV10, PBEsol and RPBE.", "They agree on the sign of each energy that more than one of them gives."], "rates_per_second": {"about": "At 25, 100, 250 and 400 °C, for crossing one copy of that saddle from the site that its barrier counts from, by transition-state theory with no tunnelling or recrossing. Every method takes r²SCAN+rVV10's prefactors, which treat the adatom alone, on a held slab, as a quantum harmonic oscillator. The prefactors haven't been checked against measurements, and an error of 0.1 eV in a barrier changes a rate 49-fold at 25 °C and 5.6-fold at 400 °C.", "hopping on the terrace": {"prefactor": "1.3e12, 1.3e12, 1.3e12, 1.3e12 (from vibrations of 1.1, 1.8 and 2.7 THz at the site, and 1.6 and 2.7 THz across the saddle)", "r²SCAN+rVV10": "2.7e8, 1.5e9, 1.0e10, 3.0e10", "PBEsol": "7.0e8, 3.2e9, 1.8e10, 4.6e10", "RPBE": "1.0e9, 4.2e9, 2.2e10, 5.4e10", "fastest_over_slowest": "3.8, 2.9, 2.1, 1.8"}, "hopping along the step's foot": {"prefactor": "1.7e12, 1.7e12, 1.7e12, 1.7e12 (from vibrations of 1.8, 1.9 and 2.2 THz at the site, and 1.8 and 2.4 THz across the saddle)", "r²SCAN+rVV10": "3.4e2, 3.0e4, 5.0e6, 8.5e7", "PBEsol": "7.7e3, 3.7e5, 3.0e7, 3.4e8", "RPBE": "1.8e4, 7.0e5, 4.7e7, 4.9e8", "fastest_over_slowest": "51, 23, 9.4, 5.7"}, "descending by a hop": {"prefactor": "1.3e12, 1.3e12, 1.3e12, 1.3e12 (from vibrations of 1.2, 1.9 and 2.6 THz at the site, and 2.0 and 2.4 THz across the saddle)", "r²SCAN+rVV10": "6.6e-2, 3.1e1, 3.5e4, 1.7e6", "PBEsol": "7.5e-2, 3.4e1, 3.7e4, 1.8e6", "RPBE": "6.3e0, 1.2e3, 4.7e5, 1.3e7", "fastest_over_slowest": "95, 38, 13, 7.5"}, "descending by exchange": {"prefactor": "1.3e12, 1.3e12, 1.3e12, 1.3e12 (assumed to be that for hopping on the terrace, so these rates may be tenfold off or more)", "r²SCAN+rVV10": "6.3e7, 4.6e8, 4.5e9, 1.6e10", "PBEsol": "6.2e8, 2.9e9, 1.7e10, 4.4e10", "RPBE": "3.1e7, 2.6e8, 3.0e9, 1.2e10", "fastest_over_slowest": "20, 11, 5.5, 3.8"}}, "sites_and_saddles_in_r²SCAN+rVV10": {"terrace site": {"nearest_neighbours_A": "2 Mg at 2.83, 1 Mg at 3.02, 1 Mg at 3.29", "distance_beyond_the_edge's_row_A": -5.64, "height_over_the_edge's_row_A": 2.16, "most_displaced_atom_of_the_slab": "Mg, by 0.36 Å", "adatom's_Hirshfeld_moment_muB": 0.0, "change_in_the_work_function_eV": 0.11, "atoms_around_the_adatom_A": "Bi 0.00 0.00 0.00; Mg 1.74 0.74 -2.11; Mg -1.74 0.74 -2.11; Mg 0.00 -1.92 -2.34; Mg 0.00 3.09 -1.11; Mg 3.22 -1.94 -2.54; Mg -3.22 -1.94 -2.54"}, "saddle on the terrace": {"nearest_neighbours_A": "1 Mg at 2.80, 1 Mg at 2.90, 1 Mg at 2.95", "distance_beyond_the_edge's_row_A": -4.56, "height_over_the_edge's_row_A": 2.16, "most_displaced_atom_of_the_slab": "Mg, by 0.29 Å", "adatom's_Hirshfeld_moment_muB": 0.0, "change_in_the_work_function_eV": 0.13, "adatom's_rough_share_of_the_motion_along_the_path": 0.67, "atoms_around_the_adatom_A": "Bi 0.00 0.00 0.00; Mg 1.29 -0.35 -2.46; Mg -0.50 2.41 -1.54; Mg -2.01 -0.29 -2.14; Mg 2.65 2.27 -1.44; Mg -0.40 -2.96 -2.70"}, "site at the brink": {"energy_over_the_terrace_site_eV": -0.135, "nearest_neighbours_A": "1 Mg at 2.81, 1 Mg at 2.87, 1 Mg at 2.99, 1 Mg at 3.27", "distance_beyond_the_edge's_row_A": -0.92, "height_over_the_edge's_row_A": 2.03, "most_displaced_atom_of_the_slab": "Mg, by 0.58 Å", "adatom's_Hirshfeld_moment_muB": 0.0, "change_in_the_work_function_eV": 0.17, "atoms_around_the_adatom_A": "Bi 0.00 0.00 0.00; Mg 1.07 1.89 -1.79; Mg -0.81 -1.37 -2.38; Mg -2.17 1.28 -1.60; Mg 2.26 -1.09 -2.10; Mg -0.66 1.25 -4.39"}, "saddle of the descent by a hop": {"energy_over_the_terrace_site_eV": 0.652, "nearest_neighbours_A": "2 Mg at 2.77", "distance_beyond_the_edge's_row_A": 1.26, "height_over_the_edge's_row_A": 1.83, "most_displaced_atom_of_the_slab": "Mg, by 0.15 Å", "adatom's_Hirshfeld_moment_muB": 0.59, "cell's_moment_muB": 0.54, "change_in_the_work_function_eV": 0.28, "adatom's_rough_share_of_the_motion_along_the_path": 0.87, "atoms_around_the_adatom_A": "Bi 0.00 0.00 0.00; Mg 1.71 -0.74 -2.05; Mg -1.71 -0.74 -2.05; Mg 0.00 -3.36 -2.52; Mg 1.58 1.77 -3.96; Mg -1.58 1.77 -3.96"}, "saddle of the descent by exchange": {"energy_over_the_terrace_site_eV": 0.12, "nearest_neighbours_A": "1 Mg at 2.86, 1 Mg at 2.92, 1 Mg at 3.00, 1 Mg at 3.03", "distance_beyond_the_edge's_row_A": -0.45, "height_over_the_edge's_row_A": 1.21, "most_displaced_atom_of_the_slab": "Mg, by 1.94 Å, with its neighbours 1 Mg at 2.83, 1 Bi at 2.86, 1 Mg at 3.01, 1 Mg at 3.12, 1 Mg at 3.33 Å", "adatom's_Hirshfeld_moment_muB": 0.0, "change_in_the_work_function_eV": 0.07, "adatom's_rough_share_of_the_motion_along_the_path": 0.47, "atoms_around_the_adatom_A": "Bi 0.00 0.00 0.00; Mg -1.19 2.43 -0.93; Mg 1.33 -2.02 -1.64; Mg 2.76 0.70 -0.94; Mg -1.83 -1.83 -1.58; Mg 1.16 0.60 -3.56; Mg -3.68 0.75 -0.95; Mg -1.92 0.64 -3.64"}, "site at the step's foot": {"energy_over_the_terrace_site_eV": -0.823, "nearest_neighbours_A": "2 Mg at 2.97, 2 Mg at 3.00, 1 Mg at 3.10", "distance_beyond_the_edge's_row_A": 2.68, "height_over_the_edge's_row_A": -0.13, "most_displaced_atom_of_the_slab": "Mg, by 0.15 Å", "adatom's_Hirshfeld_moment_muB": 0.0, "change_in_the_work_function_eV": 0.07, "atoms_around_the_adatom_A": "Bi 0.00 0.00 0.00; Mg -1.66 -0.08 -2.46; Mg 1.66 -0.08 -2.47; Mg 1.62 -2.49 -0.44; Mg -1.62 -2.49 -0.44; Mg 0.00 2.59 -1.71; Mg 0.00 -2.77 -3.15"}, "saddle along the step's foot": {"energy_over_the_terrace_site_eV": -0.25, "nearest_neighbours_A": "1 Mg at 2.85, 2 Mg at 3.03, 1 Mg at 3.04", "distance_beyond_the_edge's_row_A": 3.35, "height_over_the_edge's_row_A": -0.26, "most_displaced_atom_of_the_slab": "Mg, by 0.34 Å", "adatom's_Hirshfeld_moment_muB": 0.0, "change_in_the_work_function_eV": 0.1, "adatom's_rough_share_of_the_motion_along_the_path": 0.83, "atoms_around_the_adatom_A": "Bi 0.00 0.00 0.00; Mg 0.00 -0.79 -2.73; Mg 1.59 1.90 -1.73; Mg -1.59 1.91 -1.73; Mg 0.00 -3.00 -0.51; Mg 3.17 -0.77 -2.36; Mg -3.17 -0.77 -2.36"}}, "clean_surface": {"work_function_eV": {"r²SCAN+rVV10": 3.79, "PBEsol": 3.72, "RPBE": 3.6}}, "free_atom": {"moment_muB": {"r²SCAN+rVV10": 3.0, "PBEsol": 3.0, "RPBE": 3.0}}, "run_times": ["r²SCAN+rVV10 relaxation of a bulk metal in the DFT code (2 atoms): 15 s on 8 vCPUs (AMD EPYC).", "r²SCAN+rVV10 relaxation of a clean slab (108 atoms): 662 s on 16 vCPUs (Intel Xeon 6975P-C).", "search for sites and paths on the learned potential PET-MAD-S v1.6.0 (109 atoms): 511 s on 8 vCPUs (AMD EPYC).", "r²SCAN+rVV10 single points that steer the search in the DFT code, 6 runs (109 atoms): 13 to 23 s each on one H100.", "search for sites and paths on the learned potential PET-MAD-S v1.6.0, corrected to the DFT points so far, 4 runs (109 atoms): 215 to 459 s each on 8 vCPUs (AMD EPYC, Intel Xeon).", "r²SCAN+rVV10 points that settle a minimum, and its search for lower states, in the DFT code, 3 runs (109 atoms): 34 to 52 s each on one H100.", "r²SCAN+rVV10 points that settle a saddle, and its search for lower states, in the DFT code, 6 runs (109 atoms): 34 to 87 s each on one H100.", "r²SCAN+rVV10 single point of a clean slab, with the search for lower states, in the DFT code (108 atoms): 617 s on 16 vCPUs (AMD EPYC).", "r²SCAN+rVV10 states of a free atom in the DFT code (1 atoms): 44 s on 8 vCPUs (AMD EPYC).", "r²SCAN+rVV10 single points for the adatom's vibrations in the DFT code, 6 runs (109 atoms): 20 to 46 s each on one H100.", "PBEsol relaxation of a bulk metal in the DFT code (2 atoms): 7 s on 8 vCPUs (AMD EPYC).", "PBEsol relaxation of a clean slab, 2 runs (108 atoms): 31 to 399 s each on 16 vCPUs (AMD EPYC, AMD EPYC 9755).", "PBEsol single point of a clean slab, with the search for lower states, in the DFT code (108 atoms): 446 s on 16 vCPUs (Intel Xeon 6975P-C).", "PBEsol states of a free atom in the DFT code (1 atoms): 13 s on 8 vCPUs (AMD EPYC).", "PBEsol points that settle a minimum, and its search for lower states, in the DFT code, 3 runs (109 atoms): 30 to 49 s each on one H100.", "PBEsol points that settle a saddle, and its search for lower states, in the DFT code, 5 runs (109 atoms): 35 to 42 s each on one H100.", "RPBE relaxation of a bulk metal in the DFT code (2 atoms): 7 s on 8 vCPUs (AMD EPYC).", "RPBE relaxation of a clean slab, 2 runs (108 atoms): 67 to 487 s each on 16 vCPUs (Intel Xeon).", "RPBE single point of a clean slab, with the search for lower states, in the DFT code (108 atoms): 505 s on 16 vCPUs (AMD EPYC 9755).", "RPBE states of a free atom in the DFT code (1 atoms): 14 s on 8 vCPUs (AMD EPYC).", "RPBE points that settle a minimum, and its search for lower states, in the DFT code, 3 runs (109 atoms): 29 to 39 s each on one H100.", "RPBE points that settle a saddle, and its search for lower states, in the DFT code, 5 runs (109 atoms): 31 to 46 s each on one H100."]}